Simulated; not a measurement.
{"formula": "CsTa(AsO4)2", "space_group": "C2/m", "property": "relaxed structure and formation energy", "method": {"name": "r²SCAN", "program": "dft", "known_error": "On oxides and halides in our tests, it missed measured formation enthalpies by 0.07 eV per atom and volumes by 1% on average. Its competing phases and elements may have used any of our builds. Put on one zero, their energies agreed within 0.13 meV per atom in nine of ten, but about one magnetic run in fifty ended in another state."}, "notes": ["A learned potential took the relaxation's first steps, and DFT finished it. No distortion of lower symmetry was looked for, except any that an order of spins or orbitals brings, so the crystal may be unstable against one.", "The values with spin–orbit coupling rest on a further run, with no atom moved. All the others leave it out.", "The hull is built from a list of measured and predicted phases of these elements, in the same method. Most of those were relaxed by a learned potential and then loosely by DFT, which in a few left the potential's cell as it was.", "In our tests the cohesive energies of 22 transition metals missed by 0.4 eV per atom on average, and a compound carries its elements' errors in proportion.", "A label such as O1 counts that element's sites, in the structure's order.", "The formation energy is relative to bcc Cs, bcc Ta, black As (not its usual form) and O₂ molecules.", "Our list of phases has no other structure of this formula, so none was compared.", "In a wide-gap oxide of Ti, V, Nb, Ta, Mo or W, the gap in r²SCAN is typically 0 to 15% below the measured edge of absorption, by our tests."], "values": {"formation_energy_eV_per_atom": -2.013, "energy_above_hull_meV_per_atom": 0, "cohesive_energy_eV_per_atom": 5.11, "band_gap_eV": 3.73, "gap_is_direct": false, "least_direct_gap_eV": 3.74, "density_g_per_cm3": 4.56, "volume_Å3_per_atom": 17.96, "magnetic_order": "none", "formation_energy_with_spin_orbit_eV_per_atom": -2.011, "band_gap_with_spin_orbit_eV": 3.7, "least_direct_gap_with_spin_orbit_eV": 3.71, "dimensions_of_bonding": 3, "is_polar": false, "nearest_neighbours_Å": {"As–O": 1.63, "Ta–O": 1.95, "Cs–O": 3.14}, "neighbours": {"Cs": "10 O (2 at 3.14, 4 at 3.35 and 4 at 3.40 Å)", "Ta": "6 O (2 at 1.95 and 4 at 1.98 Å) [TaO₆ octahedron]", "As": "4 O (1 at 1.63, 1 at 1.70 and 2 at 1.71 Å) [AsO₄ tetrahedron, angles 105 to 116°]", "O1": "1 As at 1.70 Å and 1 Ta at 1.95 Å (As–O–Ta 150°)", "O2": "1 As at 1.63 Å and 3 Cs (1 at 3.14 and 2 at 3.35 Å)", "O3": "1 As at 1.71 Å, 1 Ta at 1.98 Å (As–O–Ta 143°) and 1 Cs at 3.40 Å"}, "lowest_mixture_of_other_formulas": [{"formula": "TaO(AsO4)", "space_group": "Cmc2_1", "share_of_atoms": 0.583, "formation_energy_eV_per_atom": -2.227, "structure_is_from": "our own calculations"}, {"formula": "CsAsO3", "space_group": "P2_1/c", "share_of_atoms": 0.417, "formation_energy_eV_per_atom": -1.674, "structure_is_by_analogy": true}], "energy_above_that_mixture_meV_per_atom": -17}, "structure": {"cell": {"a": 8.804, "b": 5.468, "c": 8.98, "beta": 94.42}, "sites": [["Cs", "2a", 0, 0, 0], ["Ta", "2c", 0, 0, 0.5], ["As", "4i", 0.3646, 0, 0.6923], ["O", "4i", 0.218, 0, 0.5567], ["O", "4i", 0.3175, 0, 0.8638], ["O", "8j", 0.027, 0.2527, 0.3467]], "relaxed_in": "r²SCAN", "before_relaxation": {"source": "a calculated one, made by putting other elements into a structure from the Materials Project or the Crystallography Open Database and relaxing it with the learned potential PET-OMat", "space_group": "C2/m", "cell": {"a": 9.083, "b": 5.525, "c": 9.185, "beta": 93.35}, "sites": [["Cs", "2a", 0, 0, 0], ["Ta", "2c", 0, 0, 0.5], ["As", "4i", 0.358, 0, 0.6925], ["O", "4i", 0.2096, 0, 0.5643], ["O", "4i", 0.3159, 0, 0.8657], ["O", "8j", 0.0357, 0.2514, 0.3503]]}}, "notes_on_the_results": {"notes": ["Through its 6 O, Ta shares corners with 6 As. Through its 4 O, As shares corners with 3 Ta. That count leaves out Cs.", "The relaxed crystal is itself among the listed phases, one from OQMD.", "No moments survive from a start with parallel spins.", "The band gap is indirect, from a point near k = (0.83, 0, −0.25) to the zone-boundary point k = (1, 0, −0.5). At their nearest, the two edges' k-points lie 0.20 Å⁻¹ apart. The least direct gap lies at the zone-boundary point k = (1, 0, −0.5). Here k is in the reciprocal axes of the conventional cell."]}, "run_times": {"relaxation_and_ground_state": ["r²SCAN single point, 3 runs (12 atoms): from 9 s (30 k-points) to 18 s (180 k-points) on 4 vCPUs, summing to 38 s.", "r²SCAN relaxation (12 atoms, 50 k-points, 4 steps): 13 s on 4 vCPUs (AMD EPYC).", "r²SCAN single point with band energies (12 atoms, 50 k-points, bands at 80 k-points): 7 s on 16 vCPUs (AMD EPYC).", "r²SCAN single point with band energies (12 atoms, 50 k-points, bands at 22 k-points): 11 s on 4 vCPUs (Intel Xeon).", "r²SCAN+SOC single point with band energies (12 atoms, 30 k-points, bands at 11 k-points): 9 s on 16 vCPUs (AMD EPYC).", "Together these used 8.4 vCPU-minutes."]}}